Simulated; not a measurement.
{"formula": "Lu2O3", "space_group": "Ia-3", "property": "shifts of the vibrations at Γ with pressure", "method": {"name": "harmonic modes at Γ, from force constants by perturbation theory in r²SCAN, in cells with 2% less and more volume, with the shape and atoms relaxed", "program": "The DFT code, with our own scripts for the modes and their slopes", "known_error": "In our tests on 14 insulators without moments, half of 62 measured slopes, all under 10 cm⁻¹ per GPa, were met within 0.4, and nine in ten within 1.1."}, "notes": ["A Grüneisen parameter is −d ln ν/d ln V, and a slope is that times the frequency over the bulk modulus, both at zero pressure and 0 K.", "In our tests, two codes' Grüneisen parameters differed by up to 0.15 for lines above 170 cm⁻¹, and mostly by up to 0.4 for those from 90 to 150, and none under 90 was compared. For a line near 90 cm⁻¹ that pressure softens fast, they were −5.9 and −4.4.", "Polar modes are taken at their transverse frequencies.", "The remaining notes are on the crystal's structure and ground state.", "The gap in r²SCAN is typically 20 to 30% too narrow, by our tests."], "caution": "The crystal's structure or ground state is in some doubt; see the notes after the results.", "values": {"highest_mode_slope_cm-1_per_GPa": 5.0, "highest_mode_gruneisen_parameter": 1.34, "least_gruneisen_parameter_of_modes_from_50_cm-1": -0.8, "modes": [{"frequency_cm-1": 83, "symmetry": "Au", "allowed_in": "neither Raman nor infrared", "gruneisen_parameter": -0.8, "slope_cm-1_per_GPa": -0.4, "kinetic_energy_and_motion": "Lu 97%"}, {"frequency_cm-1": 97, "symmetry": "Tg", "allowed_in": "Raman", "gruneisen_parameter": 0.2, "slope_cm-1_per_GPa": 0.1, "kinetic_energy_and_motion": "Lu 96%"}, {"frequency_cm-1": 116, "symmetry": "Ag", "allowed_in": "Raman", "gruneisen_parameter": 1.3, "slope_cm-1_per_GPa": 0.9, "kinetic_energy_and_motion": "Lu 95%"}, {"frequency_cm-1": 374, "symmetry": "Ag", "allowed_in": "Raman", "gruneisen_parameter": 1.51, "slope_cm-1_per_GPa": 3.5, "kinetic_energy_and_motion": "O 97%; stretches Lu–O"}, {"frequency_cm-1": 447, "symmetry": "Ag", "allowed_in": "Raman", "gruneisen_parameter": 1.54, "slope_cm-1_per_GPa": 4.2, "kinetic_energy_and_motion": "O 98%; stretches Lu–O"}, {"frequency_cm-1": 495, "symmetry": "Tg", "allowed_in": "Raman", "gruneisen_parameter": 1.66, "slope_cm-1_per_GPa": 5.0, "kinetic_energy_and_motion": "O 100%; stretches Lu–O"}, {"frequency_cm-1": 543, "symmetry": "Tg", "allowed_in": "Raman", "gruneisen_parameter": 1.22, "slope_cm-1_per_GPa": 4.0, "kinetic_energy_and_motion": "O 98%; stretches Lu–O"}, {"frequency_cm-1": 588, "symmetry": "Ag", "allowed_in": "Raman", "gruneisen_parameter": 1.21, "slope_cm-1_per_GPa": 4.3, "kinetic_energy_and_motion": "O 100%; stretches Lu–O"}, {"frequency_cm-1": 595, "symmetry": "Eg", "allowed_in": "Raman", "gruneisen_parameter": 1.26, "slope_cm-1_per_GPa": 4.6, "kinetic_energy_and_motion": "O 100%; stretches Lu–O"}, {"frequency_cm-1": 615, "symmetry": "Tg", "allowed_in": "Raman", "gruneisen_parameter": 1.34, "slope_cm-1_per_GPa": 5.0, "kinetic_energy_and_motion": "O 98%; stretches Lu–O"}], "other_modes_as_cm-1_and_gruneisen_parameter": [[89, -0.2], [96, 0.8], [101, 0.7], [113, 0.8], [123, 1.2], [130, 1.2], [134, 1.3], [143, 1.3], [145, 1.0], [172, 1.12], [174, 1.4], [177, 1.53], [179, 1.43], [179, 1.25], [216, 1.09], [287, 1.61], [316, 1.94], [320, 2.07], [325, 1.27], [334, 1.17], [336, 1.81], [344, 1.53], [364, 1.91], [365, 1.15]], "bulk_modulus_GPa": 164}, "measured": ["The measured highest Raman-active phonon that isn't an LO mode is 612 cm⁻¹, by Raman scattering (quoted by Abrashev et al., Journal of Applied Physics, 2014).", "A measured frequency includes anharmonicity, which a harmonic one leaves out, and a mode that the measurement doesn't see can lie higher.", "Measured: bulk modulus 139 GPa (293 K)."], "structure": {"cell": {"a": 10.358}, "sites": [["Lu", "8a", 0, 0, 0], ["Lu", "24d", 0.2831, 0, 0.25], ["O", "48e", 0.0975, 0.1417, 0.6298]], "relaxed_in": "r²SCAN", "starting_structure": "a calculated one from the Materials Project"}, "ground_state": {"method": "r²SCAN", "program": "dft", "energy_above_hull_meV_per_atom": 0, "magnetic_order": "none"}, "notes_on_the_results": {"notes": ["14 more frequencies, from 371 to 603 cm⁻¹, aren't listed.", "A separate calculation of its harmonic spectrum, by frozen waves, found no imaginary mode at its own wavevectors.", "The remaining notes are on the crystal's structure and ground state.", "Learned potentials relaxed some other structures of this formula and put them higher, and DFT didn't calculate them, so one may still be lower."]}, "run_times": {"this_property": ["r²SCAN relaxation in a fixed cell, 3 runs (40 atoms, 5×5×5 k-mesh): from 61 s (3 steps) to 2.1 min (4 steps) on 16 vCPUs (AMD EPYC), summing to 4.8 min.", "r²SCAN DFPT Γ-point phonons with their ground state, 3 runs (40 atoms, 3×3×3 k-mesh): 11 to 33 min each on 16 vCPUs (AMD EPYC), summing to 61 min.", "Together these used 18 vCPU-hours."]}}